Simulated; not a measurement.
{"formula": "Ca3MgO4", "space_group": "Cmmm", "property": "orbital make-up of the electronic states", "method": {"name": "r²SCAN, with Löwdin's projections of the states", "program": "our DFT code", "known_error": "In our tests on 61 crystals, our DFT code and VASP agreed within 0.05 eV on a centre and 1 point on a share nine times in ten, but another choice of orbitals often changes a share by 10 to 60% of itself, and typically moves a centre by 0.1 eV, or by 0.3 for an early metal's d and 0.7 for a metal's p."}, "notes": ["Our DFT code projects the states on free atoms' orbitals, made orthogonal by Löwdin's method, and our own script averages over energy, so counts and shares are approximate.", "A shell's centre is the mean energy of the middle 80% of its filled states, over all its element's atoms, and its marks are the means around their 10% and 90% points. Its count includes its share of the bonds, so a formally empty shell has one too.", "What a shell has below the lowest energy that is counted, as in the 2s bands of N, O and F, is left out, so its count can be short.", "Energies are from the valence-band top, and states are counted down to −12 eV. A shell may have gaps between its marks, so its centre is a mean and needn't be a level. Weight in a distant band can pull a mark far out, and the centre too.", "The shares of the highest filled and the lowest empty state are means over any states that are degenerate with them. Those within 0.3 eV can differ, since a flatter band nearby can outweigh that state.", "The rest of the states lies in shells that aren't named, such as most elements' outer s, or in no orbital, as between the atoms. Most metals' empty p shells aren't projected on, so their neighbours' counts and shares take in part of that weight.", "The empty d shell of Ca is projected on for the shares, and not for the counts.", "The d shell of Ca is wide enough to take in part of the neighbours' states, so its weight in the filled states can be too high.", "The remaining notes are on the crystal's structure and ground state.", "The gap in r²SCAN is typically 20 to 30% too narrow, by our tests."], "structure": {"cell": {"a": 6.602, "b": 9.329, "c": 3.302}, "sites": [["Ca", "2a", 0, 0, 0], ["Ca", "4f", 0.25, 0.25, 0.5], ["Mg", "2b", 0.5, 0, 0], ["O", "4h", 0.2641, 0, 0.5], ["O", "4i", 0, 0.2577, 0]], "relaxed_in": "r²SCAN", "starting_structure": "a calculated one from the Alexandria database"}, "values": {"filled_shells": {"O 2p": {"electrons_per_atom": 5.4, "centre_eV": -1.24, "lower_mark_eV": -2.4, "upper_mark_eV": -0.5}}, "shares_within_0.3_eV_of_the_valence_band_top_percent": {"O 2p": 95, "Ca 3d": 3, "the rest": 2}, "shares_within_0.3_eV_of_the_conduction_band_bottom_percent": {"Ca 3d": 93, "O 2p": 4, "the rest": 3}, "shares_of_the_highest_filled_state_percent": {"O 2p": 98, "the rest": 2}, "shares_of_the_lowest_empty_state_percent": {"Ca 3d": 93, "O 2p": 4, "the rest": 3}}, "ground_state": {"method": "r²SCAN", "program": "our DFT code", "energy_above_hull_meV_per_atom": 85, "magnetic_order": "none"}, "run_times": {"this_property": ["Our DFT code, r²SCAN single point with density of states, 2 runs (8 atoms, 200 k-points, 2,057-point k-mesh for the density of states): 7 to 8 s each on 16 vCPUs (AMD EPYC).", "Of these, the runs added for the analysis of the shells (methods run: r²SCAN) used 2.1 vCPU-minutes.", "Of these, the runs added for the analysis of the band edges (methods run: r²SCAN) used 1.9 vCPU-minutes.", "A calculation may also rest on runs that weren't added for it."]}}